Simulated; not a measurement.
{"formula": "NaMnCrCl6", "space_group": "P-31c", "property": "refractive index and optical absorption", "method": {"name": "r²SCAN+U by independent particles, moved to HSE06's gap, without excitons, local fields, phonons or spin–orbit coupling", "program": "dft", "known_error": "We have no test on magnets, and in our tests on 54 other crystals with direct gaps over 1.2 eV, it missed the refractive index measured below the gap by 3% on average."}, "notes": ["In a magnet one shift for all transitions is crude, and those within an ion's own shell, which colour many such crystals, are missing.", "The onsets share the error of HSE06's gap. In our tests on 44 magnetic insulators of 3d metals, HSE06 missed the measured gap, mostly an edge of absorption, by 0.7 eV on average, and was usually too wide.", "Coordinates of k are in the reciprocal axes of the conventional cell.", "The remaining notes are on the crystal's structure and ground state.", "In our tests on five chlorides and bromides, the gap in r²SCAN with a U was up to 1.5 eV too narrow.", "r²SCAN+U can choose the wrong magnetic order, or give one to a crystal that really has none."], "caution": "The crystal's structure or ground state is in some doubt; see the notes after the results.", "structure": {"cell": {"a": 6.337, "c": 12.132}, "sites": [["Na", "2b", 0, 0, 0], ["Mn", "2c", "1/3", "2/3", 0.25], ["Cr", "2d", "2/3", "1/3", 0.25], ["Cl", "12i", 0.0206, 0.3707, 0.6372]], "relaxed_in": "r²SCAN+U (U = 1.7 eV on Mn and 1 eV on Cr)", "starting_structure": "a calculated one from the Alexandria database"}, "values": {"refractive_index_at_long_wavelengths": 1.81, "electronic_permittivity": 3.29, "refractive_index_at_589_nm": 1.86, "refractive_index_at_589_nm_by_polarisation": {"across c": 1.87, "along c": 1.84}, "birefringence_at_long_wavelengths": 0.032, "birefringence_at_589_nm": 0.037, "abbe_number": 23, "onset_of_direct_absorption_at_1_per_μm_eV": 3.39, "onset_above_band_gap_eV": 0.07, "onset_of_direct_absorption_at_10_per_μm_eV": 3.5, "direct_absorption_at_589_nm_per_μm": 0, "efficiency_of_an_ideal_solar_cell_0.5_μm_thick_by_direct_absorption_percent": 1.1}, "ground_state": {"method": "r²SCAN+U", "program": "dft", "energy_above_hull_meV_per_atom": 2, "magnetic_order": "ferromagnetic", "kind_of_order_is_decided_in_this_method": false}, "notes_on_the_results": {"notes": ["Every transition is moved up by 1.06 eV, which makes the least direct gap 3.36 eV, as in HSE06. The band gap in HSE06 is 3.32 eV, and without phonons nothing is absorbed between the two.", "The transition across r²SCAN+U's least direct gap, at a point near k = (0.57, −0.29, 0.42), is forbidden or nearly so: its Kane energy 2|p|²/m is under 0.01 eV. The first transition at that point whose mean Kane energy is 1 eV or more lies 2.36 eV higher.", "The polarisations' onsets lie close together: their spread, from where one reaches 1 per μm to where all do, is 0.01 eV.", "Up to 10 eV, the mean ε₂, smoothed by 0.1 eV, has 8 peaks, of which the lowest in energy and the most prominent are 0.61 at 3.5 eV, 2.6 at 5.8 eV, 2.3 at 8.5 eV and 2.6 at 9.3 eV.", "The remaining notes are on the crystal's structure and ground state.", "The magnetic order is undecided, since the lowest states are too close to rank with confidence."]}, "run_times": {"this_property": ["HSE06 single point with band energies (18 atoms, 32 k-points, bands at 3 k-points, spin-polarised): 1.9 min on 16 vCPUs (Intel Xeon).", "r²SCAN+U single point with independent-particle optics (18 atoms, 192 k-points, 186 bands, k·p interpolation between the k-points, spin-polarised): 1.9 min on 16 vCPUs (Intel Xeon).", "r²SCAN+U single point with independent-particle optics (18 atoms, 192 k-points, 1 k-point for the optics, 51 empty bands, spin-polarised): 54 s on 16 vCPUs (AMD EPYC).", "Together these used 75 vCPU-minutes."]}}